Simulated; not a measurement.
{"film": "amorphous In–Ga oxide (In:Ga = 1:1)", "defect": "one added H", "series": "Added H atoms in amorphous In–Ga oxide (In:Ga = 1:1), from site to site", "method": "Plane-wave PAW DFT in our DFT code, at the one k-point (¼, ¼, ¼) and at the film's own fixed lattice. r²SCAN found the structures, with the middle of a smooth cutoff at 330 eV in the searches and then at 540 eV. HSE06, DD-PBE0 and HISS are single points at those structures, at 510 eV. DD-PBE0 has 1/ε∞ = 0.275 of exact exchange, by the film's calculated ε∞, and HISS is a double range-separated hybrid. An even number of electrons was relaxed without spin, and then tested for a lower magnetic state in r²SCAN, but in the hybrids only at saddles with a narrow gap. \"HSE06, relaxed\" is no single point, but has each structure converged again in HSE06. At each charge DFT relaxed starting structures about the site, and for a full shell that stayed there a learned potential proposed more. The lowest form at the site was taken, which needn't be the lowest in the cell. Where hops were searched, it then settled, step by step, into any lower minimum that it reaches with its electrons kept, either over less than 0.2 eV or, if that minimum is no hop away, by a way no higher than its lowest hop. Values are for the settled form unless they say otherwise. H was searched throughout one sphere, of radius 3.5 Å about an O, so its forms lie at different places. At +1 it's a hydroxyl. At −1 it was searched as H⁻ on metal, and separately as a hydroxyl beside two electrons that metals trap within 4.2 Å of the H, and a level takes the lower of those in each method unless it says otherwise. That second search mostly began by drawing two metals together as the O between them made way. It had no learned potential, hops or settling, so how fast its form arises is unknown, and charge 0 wasn't started from it. A formation energy has the Fermi level at the conduction edge, counts O from ½O₂ and H from ½H₂ at rest, and has Kumagai and Oba's correction for a charge's images. A level (q/q′) is the Fermi level at which those charges tie. Levels are counted from the same method's conduction edge in the perfect cell, with its atoms at rest, so a negative one is in the gap and a positive one in the band. That edge is at Γ, from a 2×2×2 mesh. Electrons that spread over more than a quarter of the atoms are the band's, and give no value. Atoms' shares and charges, lengths and harmonic wavenumbers are r²SCAN's. A free energy adds the ideal gas and three modes for each atom that comes or goes, and no other change in the film's vibrations or edges. To see whether the glass itself had relaxed, each full shell's form was undone, with any missing O put back in the best of up to 25 holes. A form one hop away wasn't, and may include such a gain. It's the end of one of the lowest few hops, and others may end lower. In, Ga and Zn count as bonded to O within 2.65, 2.35 and 2.5 Å, and to H within 2.45, 2.2 and 2.25. A bond to O is broken or made if it passes that by 0.15 Å on both sides. Coordinates are in Å from the O, the vacant site, the H or the middle of two H.", "film's_making": "The film is modelled by 8 cubic, periodic and stoichiometric cells of 180 atoms, with no surface and no hydrogen of their own. A learned potential cooled each from a melt, at 10 K/ps from 1,900 to 700 K, at no pressure. r²SCAN relaxed the cells to zero pressure, though a cube keeps a shear stress of about 1 GPa, and aged them: it put a vacancy (neutral, and +2) or a proton at each O, or a hydride beside each metal atom, relaxed, undid that and relaxed again, and kept any form that was over 0.04 eV lower with no O–O or metal–metal bond. A wider search can still find lower ones. A sputtered or ALD film isn't made so, and its structure may differ.", "known_errors": "At 34 sites r²SCAN's search was repeated with twice the effort and another seed. Of their 60 forms, 49 kept their energy within 0.05 eV. Seven came out lower, by up to 0.4 eV (about 30% of r²SCAN's gap), and four higher, by up to 0.75. Forms in five compositions were relaxed again in cells eight times as large, in r²SCAN at the lower cutoff and with no new search. Some bare vacancies then gave their electrons to the band, and fell by 0.4 to 1.5 eV (30% of r²SCAN's gap or more), so the small cell can hold forms that a film wouldn't. They were all three neutral ones whose filled level lay within 0.3 eV of the conduction edge, three of 13 from there to 0.7, and seven of nine at +1 within 0.6, but none of 13 deeper forms. With electrons kept at the defect, 39 levels moved by 0.05 eV (root mean square; 4% of that gap), and 81 formation energies by 0.06, but 20 others, in which more than five atoms move over 0.5 Å, by 0.18 (15%). At the same structures, 16 r²SCAN levels differed in VASP by 0.04 eV, and 40 formation energies by 0.07 (root mean squares; 3 and 5% of the gap). From each method's conduction edge, 29 levels lay on average 0.57 eV higher in r²SCAN than in the RPA with G₀W₀'s edge, and 0.40 higher in HSE06 (19 and 14% of G₀W₀'s gap). DD-PBE0's and HISS's differed from the RPA's by 2 and 5% of it (root mean squares), though their gaps are 17% wider. Those tests were made before the hydroxyl was searched at −1. With about twice the starts its energy stayed within 0.05 eV at 17 of 24 sites, fell at six, by up to 0.3 eV (about 25% of r²SCAN's gap), and rose at one, by 0.4. A site then also starts from the whole cell's other minima, which lowered about one in eight, by a median of 0.3 eV and up to 1.2. Others may be missed by as much. In cells eight times as large, 20 forms with two electrons trapped beside one H were relaxed again too. Five of the nine whose filled level lay over r²SCAN's conduction edge or within 0.3 eV of it gave them to the band, but none of 11 deeper ones. With their electrons kept, their levels moved by 0.05 eV (root mean square; 3% of r²SCAN's gap). With the hydroxyl, 13 r²SCAN levels differed in VASP by 0.02 eV (2% of the gap), and 11 lay on average 0.57 eV over the RPA's, HSE06's 0.36 over, DD-PBE0's 0.04 under and HISS's 0.06 over (19, 12, 1 and 2% of G₀W₀'s gap). The correction for images puts its whole charge at the H, which by a model of two point charges lowers its level by about 0.02 eV.", "lab_check": "We found no measured thermodynamic level or formation energy of this defect in an amorphous film, so those and their trends with composition are unchecked. r²SCAN and HSE06 make H a shallow donor in crystalline ZnO, In₂O₃ and β-Ga₂O₃, as H or muonium is observed to be, while DD-PBE0 and HISS put its (+1/−1) level 0.3 eV under β-Ga₂O₃'s conduction edge. In dense amorphous InGaZnO₄ each method makes the lowest H⁺ stabler than the lowest H⁻ up to the conduction edge, in all eight cells, and in HSE06 no neutral atom was stable at any of 58 sites, as measured carriers and muons imply. A hydroxyl beside two trapped electrons, which was searched after that check, is stabler than the cell's lowest H⁺ at the edge in one of them in DD-PBE0 and HISS, and in none in r²SCAN or HSE06. With no bar set, H⁻'s filled level there (at the 50 or so sites where it stood out from the valence band) was on average 27% shallower in HSE06 than a measured state that grows with H but may be OH's, and 3 to 6% deeper in HISS and DD-PBE0. Five of hydrogen's harmonic wavenumbers in crystalline ZnO and In₂O₃ were 5.3% from measured ones in r²SCAN (root mean square, with the stretches' anharmonicity taken out), which just misses our bar of 5%. HSE06's gap of amorphous InGaZnO₄ is 21% under measured ones, and DD-PBE0's and HISS's are 8 to 9% over.", "cell": {"atoms": "In36 Ga36 O108", "side_Å": 13.23, "film's_density_g/cm³": 6.02}, "site": "cell 6, site 109, an O that was chosen at random, apart from its cell's others", "cell's_gap_eV": {"r²SCAN": 1.8, "HSE06": 2.84, "DD-PBE0": 3.78, "HISS": 3.79, "HSE06, relaxed": 2.9}, "calculated_static_permittivity_in_the_correction": 12.9, "charges": [{"charge": "+1", "starting_structures": "58, of which 8 went to another place or bonding", "hydrogen_is": "a hydroxyl", "hydrogen": [{"nearest_O_Å": 0.976, "next_O_Å": 2.2, "between_those_O_Å": 3.03, "nearest_O's_metals": "In at 2.16 Å (5 O), In at 2.36 Å (6 O)", "Bader_charge_e": 0.59}], "from_the_chosen_site_Å": 3.36, "film's_change": {"furthest_move": "In by 0.50 Å", "bonds_broken": "1 In–O", "bonds_made": "1 In–O"}, "atoms_within_3.5_Å_xyz": "H 0.00 0.00 0.00; O -0.60 0.52 -0.57; O 1.75 -1.33 -0.07; In -2.02 1.37 0.82; In 1.12 -1.19 -2.04; O -0.27 -1.87 2.21; In -2.25 -0.45 -1.94; O 1.91 0.67 -2.48; O -2.44 -2.14 -0.60; O -2.57 -0.19 2.12; O -0.65 -1.12 -3.09; In -0.89 -3.18 0.63; In 1.30 2.59 -1.79; O 0.25 -3.20 -1.17; O 1.21 3.22 0.32; O -1.05 2.68 1.97", "H's_wavenumbers_cm⁻¹": [3572, 956, 662], "formation_energy_eV": {"r²SCAN": -0.94, "HSE06": -0.72, "DD-PBE0": -0.32, "HISS": -0.32, "HSE06, relaxed": -0.66}, "of_which_the_images'_correction_in_r²SCAN_eV": 0.1, "to_add_for_a_free_energy_eV": {"for its H, against 0.05 bar of H₂": {"100 °C": 0.44}}}, {"charge": "0", "searched_without": "any start from the hydroxyl beside trapped electrons, which with one electron may be a form too, and the lowest", "starting_structures": "2, of which 2 gave electrons to the conduction band", "no_form": "r²SCAN found none here, and the hybrids weren't tried."}, {"charge": "−1", "searched_as": "H⁻ on metal", "starting_structures": "45, of which 11 gave electrons to the conduction band", "hydrogen_is": "H on metal", "hydrogen": [{"nearest_O_Å": 2.376, "its_metals": "Ga at 1.76 Å (4 O), In at 1.86 Å (5 O)", "Bader_charge_e": -0.45}], "from_the_chosen_site_Å": 2.13, "film's_change": {"furthest_move": "O by 1.80 Å", "move_over_0.5_Å": "1 O", "bonds_broken": "1 Ga–O", "bonds_made": "2 In–O"}, "atoms_within_3.5_Å_xyz": "H 0.00 0.00 0.00; Ga 0.84 1.55 -0.01; In -1.13 -1.45 -0.30; O 2.13 0.56 -0.89; O -1.93 -0.61 1.51; O -0.52 2.36 -1.07; O 0.62 1.94 1.78; O 0.04 -2.26 -1.89; O -2.80 0.49 -0.83; In -0.84 0.63 2.78; O 0.66 -0.60 3.36", "H's_wavenumbers_cm⁻¹": [1648, 768, 585], "highest_filled_Kohn–Sham_level_with_over_8%_on_H,_where_near_or_over_the_valence_edge_eV": {"r²SCAN": -1.41, "HSE06": -2.28, "DD-PBE0": -3.19, "HISS": -3.09, "HSE06, relaxed": -2.33}, "formation_energy_eV": {"r²SCAN": 1.1, "HSE06": 0.96, "DD-PBE0": 0.52, "HISS": 0.46, "HSE06, relaxed": 0.93}, "of_which_the_images'_correction_in_r²SCAN_eV": 0.11, "to_add_for_a_free_energy_eV": {"for its H, against 0.05 bar of H₂": {"100 °C": 0.3, "250 °C": 0.42}}}, {"charge": "−1", "searched_as": "a hydroxyl beside two trapped electrons", "starting_structures": "97, of which 24 gave electrons to the conduction band, 22 went to another place or bonding and 6 trapped their charge elsewhere in the film", "hydrogen_is": "a hydroxyl", "hydrogen": [{"nearest_O_Å": 1.002, "next_O_Å": 1.54, "between_those_O_Å": 2.54, "nearest_O's_metals": "Ga at 1.94 Å (6 O), In at 2.09 Å (4 O)", "Bader_charge_e": 0.62}], "trapped_electrons": {"of_the_highest_filled_level": "In with 4 O has 21% (and gains 0.65 e), In with 4 O has 15% (and gains 0.48 e)", "closest_of_those_metals": "In–In at 3.02 Å, against 3.72 in the perfect film"}, "from_the_chosen_site_Å": 2.9, "film's_change": {"furthest_move": "O by 3.55 Å", "move_over_0.5_Å": "1 O and 1 In", "bonds_broken": "4 In–O", "bonds_made": "2 In–O and 1 Ga–O"}, "atoms_within_3.5_Å_xyz": "H 0.00 0.00 0.00; O -0.82 -0.18 0.55; O 1.38 0.33 -0.60; Ga -0.26 0.65 2.22; In -2.49 -0.22 -0.70; O 0.66 2.16 1.28; In 1.44 -1.60 -1.61; Ga 1.17 1.92 -1.54; Ga 2.29 1.21 0.89; O 1.38 -2.35 0.44; O -0.64 2.16 -1.80; O 1.65 -0.01 2.40; O -0.92 -0.95 3.20; O -2.04 -2.81 0.06", "H's_wavenumbers_cm⁻¹": [2937, 1313, 878], "trapped_electrons'_Kohn–Sham_level_eV": {"r²SCAN": -0.67, "HSE06": -1.26, "DD-PBE0": -2.1, "HISS": -1.8, "HSE06, relaxed": -1.36}, "formation_energy_eV": {"r²SCAN": 0.81, "HSE06": 0.58, "DD-PBE0": 0.23, "HISS": 0.45, "HSE06, relaxed": 0.54}, "of_which_the_images'_correction_in_r²SCAN_eV": 0.07, "to_add_for_a_free_energy_eV": {"for its H, against 0.05 bar of H₂": {"100 °C": 0.44}}, "relaxed_at_+1,_in_r²SCAN_at_the_lower_cutoff": {"over_the_form_given_at_+1_eV": 1.88, "film's_furthest_atom_from_its_first_place_Å": 3.53}}], "level_(+1/−1)_from_the_conduction_edge_eV": {"r²SCAN": 0.87, "HSE06": 0.65, "DD-PBE0": 0.27, "HISS": 0.39, "HSE06, relaxed": 0.6}, "that_level_with_each_form_at_−1_eV": {"searched as H⁻ on metal": {"r²SCAN": 1.02, "HSE06": 0.84, "DD-PBE0": 0.42, "HISS": 0.39, "HSE06, relaxed": 0.8}, "searched as a hydroxyl beside two trapped electrons": {"r²SCAN": 0.87, "HSE06": 0.65, "DD-PBE0": 0.27, "HISS": 0.39, "HSE06, relaxed": 0.6}}, "stable_charge_at_the_conduction_edge,_before_any_hop": {"r²SCAN": "+1", "HSE06": "+1", "DD-PBE0": "+1", "HISS": "+1", "HSE06, relaxed": "+1"}, "those_methods_agree_on_it": true, "notes": ["In the first form at −1, the film doesn't go back once the defect is undone, but in r²SCAN stays 0.37 eV over where it began.", "In the second form at −1, the film doesn't go back once the defect is undone, but in r²SCAN stays 1.24 eV over where it began."], "note_on_the_runs": "A run of rough relaxations has up to four, with the time of all and the steps of the longest.", "run_times": ["rough r²SCAN relaxations of a search, in our DFT code, 32 runs (180 to 181 atoms): 53 to 618 s each on 8 vCPUs (AMD EPYC, Intel Xeon).", "relaxations with a learned potential, and not DFT, 2 runs (181 atoms): 4 to 7 s each on one shared H100.", "r²SCAN relaxation and single point, in our DFT code, 6 runs (180 to 181 atoms): 179 to 909 s each on 8 vCPUs (AMD EPYC, Intel Xeon).", "single points in HSE06, DD-PBE0, HISS, with the search for lower states, in our DFT code, 3 runs (180 to 181 atoms): 39 to 57 s each on one H200.", "HSE06 relaxation and single point, in our DFT code, 3 runs (180 to 181 atoms): 21 to 28 s each on one H200.", "r²SCAN force constants by finite differences, in our DFT code, 3 runs (181 atoms): 181 to 458 s each on 8 vCPUs (AMD EPYC).", "the molecule H₂ in each method, in our DFT code (2 atoms): 149 s on 8 vCPUs (AMD EPYC).", "rough r²SCAN relaxations of a search, in our DFT code, 27 runs (180 to 181 atoms): 177 to 6,624 s each on 4 vCPUs (AMD EPYC, Intel Xeon).", "single points in HSE06, DD-PBE0, HISS, with the search for lower states, in our DFT code (181 atoms): 62 s on one H100.", "HSE06 relaxation and single point, in our DFT code (181 atoms): 34 s on one H100.", "single points in r²SCAN, HSE06, DD-PBE0, HISS, with the search for lower states, in our DFT code (180 atoms): 139 s on one H200.", "single points in HSE06, with the search for lower states, in our DFT code (180 atoms): 39 s on one H200."]}